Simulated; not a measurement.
{"formula": "MgZn7O8", "space_group": "Cm", "property": "a calculation that gave no result", "of": {"calculation": "a search for hops in a learned potential", "settings": {"ion": "Mg", "by": "vacancy"}}, "method": {"name": "a search for hops in a learned potential, for the crystal as relaxed in r²SCAN", "program": "UPET 0.3.1, and the DFT code"}, "notes": ["The remaining notes are on the crystal's structure and ground state.", "The gap of an oxide of Zn, Cd, In or tetravalent Sn in r²SCAN is often half the real one."], "structure": {"cell": {"a": 10.398, "b": 6.478, "c": 7.649, "beta": 132.82}, "sites": [["Mg", "2a", 0, 0, 0], ["Zn", "2a", 0.0854, 0, 0.6678], ["Zn", "2a", 0.5023, 0, 0.0019], ["Zn", "2a", 0.5832, 0, 0.6656], ["Zn", "4b", 0.2499, 0.2514, 0.4994], ["Zn", "4b", 0.3349, 0.2482, 0.167], ["O", "2a", 0.1894, 0, 0.9999], ["O", "2a", 0.2754, 0, 0.6672], ["O", "2a", 0.6926, 0, 0.0006], ["O", "2a", 0.775, 0, 0.6682], ["O", "4b", 0.0245, 0.2493, 0.166], ["O", "4b", 0.441, 0.2505, 0.5001]], "relaxed_in": "r²SCAN", "starting_structure": "an ordered model of a disordered alloy, made by putting other elements into a structure from the Materials Project or the Crystallography Open Database and relaxing it with the learned potential PET-OMat"}, "ground_state": {"method": "r²SCAN", "program": "dft", "energy_above_hull_meV_per_atom": 12, "magnetic_order": "none"}, "notes_on_the_results": {"notes": ["No barrier is given for Mg by vacancies, since the search in the learned potential failed to reach the saddle of a hop that may decide the barrier, and a second search, in PET-OMat, gave no sound path either. So DFT had no sound path to calculate. The search ran in the learned potential PET-MAD, in a supercell of 64 atoms that repeats every 10.0 Å, with the crystal's lattice held. The vacancy and its saddles were then relaxed again in a cell of 256 atoms (15.3 Å), whose energies are given. The potential has no notion of charge. Energies are counted from the vacancy's lowest form. The lowest hops are one of 6.48 Å along ⟨112⟩, with its saddle at 5.48 eV; one of 6.48 Å along b, at 5.96 eV. Of 3 candidate hops, 2 were followed to a saddle. As the potential relaxes them, without DFT, the hops that it followed to a saddle cross the crystal in the (2 0 −1) plane at 5.48 eV, which is at best an upper limit. That figure doesn't count as a value. Halfway along, and roughly relaxed by the potential in the smaller cell, one hop whose saddle wasn't reached lies at 3.38 eV (though its saddle is probably over 4.92). The search broke down there, so that is no result. Its band had its highest image at 4.92 eV when given up, which is no result either. The search was then repeated with PET-OMat as the potential. As the potential relaxes them, without DFT, the hops that it followed to a saddle cross the crystal in the (2 0 −1) plane at 3.88 eV, which fails a check and may be far off. That figure doesn't count as a value. Every barrier, place, length and energy here, but the perfect crystal's, comes from structures that the learned potential relaxed and DFT didn't. Fixed settings of the search for hops, unless a run says otherwise: BFGS relaxes the defect's forms to 0.015 eV/Å or for 150 steps, whichever comes first. A band starts with 5 to 9 images between its ends, and has springs of 1 eV/Å² and the improved tangent. FIRE moves it to 0.3 eV/Å or for 25 steps, and then, with its top image climbing and looser limits for the others, to 0.04 eV/Å or for 80 steps. A band that passes a resting place is split there. A top image that hasn't settled is then moved on its own, by BFGS. A hop is given up if its ends relax to other places, if over 0.12 eV/Å is left on its top image, or if an atom jumps over 2.2 Å between images. In a larger cell BFGS relaxes each form and saddle to 0.01 eV/Å or for 110 steps, with a saddle kept from moving along its band. Any band still running 120 minutes into the search is stopped, and so is any relaxation at 180 minutes. Within one search, any second potential only recalculates the energies, with no atom moved, and its figures aren't given here."]}, "run_times": {"this_calculation": ["The learned potential PET-MAD, relaxations and nudged elastic bands for a vacancy's hops (63 atoms, at least 2 paths, minima and saddles relaxed again with 255 atoms): 27 min on 16 vCPUs (Intel Xeon).", "The learned potential PET-OMat, relaxations and nudged elastic bands for a vacancy's hops (63 atoms, at least 2 paths, minima and saddles relaxed again with 255 atoms): 39 min on 16 vCPUs (AMD EPYC).", "Together these used 17 vCPU-hours."]}}